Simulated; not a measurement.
{"formula": "Y2SnTe", "space_group": "R-3m", "property": "plasma frequency and Fermi velocity", "method": {"name": "r²SCAN+rVV10", "program": "The DFT code and BoltzTraP2 26.3.1", "known_error": "In our tests on 28 metals, its plasma frequencies missed the measured ones by 13% in the median and were mostly too high, most of all in the magnets Fe and FeSn, at 1.7 and 2.6 times the measured."}, "notes": ["BoltzTraP2 interpolated the bands from 169 irreducible k-points. The sums over the Fermi surface are at 300 K, without spin–orbit coupling. The plasma frequency is Drude's, unscreened. All electrons are taken to have one mean free path λ, which isn't calculated. Correlations that make electrons heavier are left out."], "values": {"plasma_frequency_eV": 2.25, "rms_fermi_velocity_1e5_m_per_s": 6.09, "resistivity_times_mean_free_path_1e-16_ohm_m2": 60.3, "lowest_plasma_frequency_eV": 2.11, "highest_plasma_frequency_eV": 2.32, "resistivity_times_mean_free_path_along_best_axis_1e-16_ohm_m2": 57.9, "resistivity_times_mean_free_path_along_worst_axis_1e-16_ohm_m2": 65.8}, "structure": {"cell": {"a": 4.374, "c": 21.61}, "sites": [["Y", "6c", 0, 0, 0.2549], ["Sn", "3a", 0, 0, 0], ["Te", "3b", 0, 0, 0.5]], "relaxed_in": "r²SCAN+rVV10", "starting_structure": "a calculated one from the Alexandria database"}, "ground_state": {"method": "r²SCAN+rVV10", "program": "dft", "energy_above_hull_meV_per_atom": 12, "magnetic_order": "none"}, "notes_on_the_results": {"notes": ["The plasma frequency is 2.32 eV in the ab plane and 2.11 along c, with a root mean square of 2.25. On their own k-mesh, these sums have 0.16 states per eV and atom at the Fermi level.", "The resistivity times λ is 57.9 × 10⁻¹⁶ Ω m² in the ab plane and 65.8 along c, with a harmonic mean of 60.3.", "The remaining notes are on the crystal's structure and ground state.", "The crystal lies 12 meV per atom above another structure of this formula, one from Alexandria in space group I4_1/amd."]}, "run_times": {"this_property": ["r²SCAN+rVV10 single point with band energies, 2 runs (4 atoms, 392 k-points): 9 s (bands at 88 k-points) and 10 s (bands at 169 k-points) on 4 vCPUs (AMD EPYC).", "r²SCAN+rVV10 single point with band energies (4 atoms, 392 k-points, bands at 320 k-points): 5 s on 16 vCPUs (AMD EPYC).", "BoltzTraP2, band interpolation and Boltzmann transport, 2 runs (4 atoms, 4 bands): 5 s (88 irreducible k-points) and 5 s (169 irreducible k-points) on 4 vCPUs (AMD EPYC).", "Together these used 3.3 vCPU-minutes."]}}